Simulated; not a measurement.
{"title": "Selective deposition: binding and first reactions of HfCp₂Me₂ [bis(cyclopentadienyl)dimethylhafnium] on bare Cu(111)", "notation": "A star marks what is bound to the surface. Cp is cyclopentadienyl and Me is methyl.", "series": [{"series": "Selective deposition: HfCp₂Me₂ [bis(cyclopentadienyl)dimethylhafnium] on each surface", "what_changes": "the surface"}, {"series": "Selective deposition: each precursor on bare Cu(111)", "what_changes": "the precursor"}], "method": {"slab": "The slab was cut from the bulk crystal, with 4 atomic layers. The lowest 2 are held at the bulk's places. For this record DFT relaxed all but the 32 held atoms of the slab's 64 (Cu₆₄), in a periodic cell of 10.07 by 10.07 Å at 120° (0.88 nm²) that is 27.5 Å high.", "dft": "Plane-wave PAW DFT, with a cutoff of 510 eV (around which the plane waves fade out), a 4×4 mesh of k-points shifted from Γ by 0.5 and 0.5 of a step, Gaussian smearing of 0.2 eV and a dipole correction. Each gas is one molecule in a box, at the same cutoff. Structures were converged on r²SCAN+rVV10's own forces, to 0.03 eV/Å unless a doubt says otherwise, by our optimiser, in which a learned potential only chooses the next point. Each energy is then a single point with a search for lower electronic states, magnetic ones included. The values in optB88-vdW, rev-vdW-DF2 and RPBE are such single points on r²SCAN+rVV10's structures, and not those methods' own minima or saddles. RPBE has no dispersion term, so can put a state that dispersion binds, as it does a large adsorbed molecule, far too high.", "search_for_poses": "Poses of the whole molecule were proposed by the learned potential PET-MAD-S 1.6.0 and another learned potential, from 240 starts and by brief heating. DFT relaxed 6 of the lowest. The bound state is the lowest that stayed whole, of those and of the reactions' own starts, and a lower one may exist.", "search_for_reactions": "The sorts of reaction were chosen by rule, from the molecule's groups and the face's sites. Each was searched with the potential PET-MAD (PET-MAD-S 1.6, learned from r²SCAN without spin), with D3(BJ) added, from many docked starts at a few sites of each kind and from the lowest poses, by climbing from half-made bonds and by driving them. DFT followed the likeliest paths of the likeliest sorts, going by their tops and by how firmly their products are held. A product is its own path's, where one was joined, and a lower one may lie at another site. A saddle has a negative curvature in DFT, and was followed down on both sides. No barrier was searched for between the gas, the bound state and a path's own start. A lower path, or another reaction altogether, may exist.", "warnings": "The optimiser's points go through the program's interface for dynamics, which can warn of a trajectory's energy whenever the search jumps to an unrelated structure. A real change of electronic state at a given structure shows against its single point, and is then listed as a doubt.", "states": "All of these are r²SCAN+rVV10's, unless a key names another method. An atom's number is its place in the cell, and a bonded neighbour is any atom within about 1.3 times the sum of the covalent radii, which at a saddle can be a mere contact. Energies count from the surface before the step, with any arriving gas far away. An imaginary wavenumber is from DFT's curvature along a direction that the optimiser's model gave, so its size is a lower limit. Where a molecule has no bound empty level, its LUMO is a state of its box. A d band's centre is taken from 10 eV below the Fermi level to 5 eV above. The dipole is the whole cell's, and is positive where its positive end is on top. Lists of vibrations hold the other atoms still, and so can give a smaller imaginary one. Positions are those of the molecule and the atoms that hold it, with the vacuum along +z."}, "known_errors": ["This method's transition states missed our check against measurements: r²SCAN+rVV10 put 18 of 19, mostly of small molecules on silicon and metals, lower against the gas than experiments do, and was off by 0.38 eV on average (76% of their mean size, or 3.7 decades in a rate at 250 °C), and rev-vdW-DF2 by 0.30 eV (59%). A second check judged r²SCAN+rVV10's mean errors by pass marks that we fixed beforehand. Its measurements are mostly of small molecules, and its desorptions mostly of weakly bound ones, near 200 K. The 55 free-energy barriers to desorption from metals were 22% off, mostly too high, which passes, but is no better than guessing one value for all (rev-vdW-DF2 was 30% off, mostly too low, and misses). Without Au and Ag r²SCAN+rVV10's error is 32%, which would miss. The 31 on bare oxides and graphite were 18% off, which passes (rev-vdW-DF2 was 29% off, and misses). The 20 prefactors of desorption were 1.5 decades off, mostly too high, which only just passes, but is no better than guessing one value for all. The 16 free-energy barriers to a first reaction on metals were 26% off, mostly too low, which misses (rev-vdW-DF2 was 26% off, mostly too low, and misses). The 14 free-energy barriers to a layer's decomposition on metals were 51% off, mostly too high, which misses, and is no better than guessing one value for all (rev-vdW-DF2 was 50% off, and misses). The worst was four times too high, in a perfect layer that left its fragments no free site, and 3 more layers gave no value. The 10 chances that a precursor reacts at a collision were 4.2 decades off, too high in 8, which misses, and is no better than guessing one value for all (rev-vdW-DF2 was 4.0 decades off, too high in 8, and misses). About half of those references are our estimates from the dose that saturates a face, whereas the calculation is for its best site. The 12 chances that H₂ or CH₄ reacts at a collision with a metal were 1.6 decades off, too high in 12, which passes (rev-vdW-DF2 was 1.0 decades off, too high in 10, and passes). The 43 full layers' densities were 27% off, which misses. On metals the outcome was right for 42 of 43 molecules that react on heating, and 18 of 27 that leave whole, which misses. Another 5 of its slowest cases hadn't ended. No rate was checked for a precursor of Mo, Ru or Hf, on a native oxide, or for any precursor on a layer.", "In r²SCAN+rVV10, 39 bound states moved by 0.02 eV on average (1% of the binding), and by 0.2 eV at most. The tops of 34 fastest reactions moved by 0.11 eV (11% of the barrier): four were lower by 0.1 to 0.5 eV, and three were higher, the worst by 0.8 and 1.2 eV. Once a slower reaction's top fell by 0.5 eV, which made it the fastest. Both searches share their potentials and their rules for sites, so they can miss the same path.", "Outside the rates, energies are electronic ones, extrapolated to no smearing, with no zero-point, thermal or entropy terms and no spin–orbit coupling. They hold for this slab and coverage, and the slab's size wasn't varied for this case.", "The face is one ideal slab, without steps, defects or impurities other than any that its description names, and it carries one such molecule in each cell.", "These are calculated steps on ideal slabs, and no forecast of whether or where a film grows, even where the methods agree. A rule that we built on such steps called 22 of 50 published cases of selective deposition rightly (44%), where always saying “no selectivity” gets 25."], "binding": {"value": {"quantity": "adsorption energy, which is negative where it binds. With its sign turned it's the barrier to desorption, if none lies in the way of adsorption", "eV": {"r²SCAN+rVV10": -0.93, "optB88-vdW": -0.87, "rev-vdW-DF2": -0.69, "RPBE": 0.44}, "agreement": "The slab's 3 methods with dispersion agree on the sign, and span 0.24 eV, or 26% of r²SCAN+rVV10's value. RPBE, without dispersion, has the opposite sign to r²SCAN+rVV10."}, "relaxed_poses_above_the_lowest_in_r²SCAN+rVV10_eV": "0.00, 0.01, 0.05, 0.05, 0.05 (it reacted), 0.06. These are the relaxations' own energies, before any search for a lower magnetic state.", "held_by": "no bond or hydrogen bond, going by distances", "shortest_distances_Å": {"its H to the face's Cu": 1.99}, "states": {"the surface alone": {"bonded_neighbours_Å": {"Cu49": "9 Cu at 2.50 to 2.52"}, "bader_charges_e": {"Cu49": -0.03}, "work_function_eV": 4.93, "d_band_centres_from_the_fermi_level_eV": {"Cu49": -2.64}, "dipole_e_Å": 0.0}, "the free molecule": {"bonded_neighbours_Å": {"Hf65": "12 C at 2.24 to 2.53", "C86": "H88 1.10, H87 1.10, H89 1.10, Hf65 2.24", "H89": "C86 1.10"}, "bader_charges_e": {"Hf65": 2.17, "C86": -0.46, "H89": -0.03}, "homo_lumo_gap_eV": {"r²SCAN+rVV10": 4.42}}, "the bound molecule": {"bonded_neighbours_Å": {"Cu49": "9 Cu at 2.53 to 2.56", "Hf65": "12 C at 2.24 to 2.53", "C86": "H88 1.09, H87 1.09, H89 1.12, Hf65 2.27", "H89": "C86 1.12"}, "bader_charges_e": {"Cu49": 0.08, "Hf65": 2.17, "C86": -0.49, "H89": -0.04, "sum over the atoms from the gas": 0.03}, "work_function_eV": 3.92, "dipole_e_Å": 0.5}}, "vibrations": {"method": "r²SCAN+rVV10, harmonic, with imaginary wavenumbers written as negative", "moving_atoms": "C12H16Hf", "zero_point_energy_less_the_reactants_eV": -0.02, "wavenumbers_per_cm": [3238, 3236, 3228, 3220, 3213, 3212, 3203, 3173, 3161, 3142, 3102, 3070, 3059, 3035, 2984, 2759, 1466, 1465, 1463, 1462, 1436, 1432, 1417, 1394, 1392, 1390, 1388, 1339, 1281, 1280, 1165, 1150, 1149, 1085, 1081, 1079, 1075, 1035, 1034, 1029, 1028, 974, 924, 922, 917, 910, 862, 860, 859, 858, 832, 826, 823, 822, 816, 814, 680, 663, 643, 627, 625, 621, 615, 492, 471, 444, 299, 294, 288, 276, 262, 256, 249, 222, 211, 168, 159, 136, 131, 60, 41, 40, 30, 27, 18, 10, 8]}, "positions_Å": "Cu49 -0.02 5.82 12.22; Hf65 1.24 5.83 16.66; C66 1.13 8.34 16.99; C67 2.10 7.85 17.89; C68 3.18 7.34 17.14; C69 2.87 7.49 15.77; C70 1.60 8.12 15.68; H71 0.18 8.78 17.25; H72 2.02 7.86 18.97; H73 4.08 6.90 17.54; H74 3.49 7.19 14.93; H75 1.09 8.39 14.76; C76 3.04 4.16 16.25; C77 2.84 4.22 17.66; C78 1.56 3.69 17.94; C79 0.96 3.31 16.72; C80 1.88 3.59 15.68; H81 3.92 4.48 15.71; H82 3.55 4.59 18.38; H83 1.11 3.61 18.92; H84 -0.03 2.91 16.59; H85 1.72 3.42 14.62; C86 -0.06 5.78 14.80; H87 -0.70 6.65 14.70; H88 -0.63 4.85 14.70; H89 0.77 5.81 14.05; C90 -0.43 5.93 18.15; H91 -0.10 6.08 19.18; H92 -1.04 5.02 18.13; H93 -1.09 6.78 17.91"}, "reactions": [{"sort": "scission of one of its C–H bonds", "equation": "HfCp₂Me₂ → C₁₂H₁₅Hf* + H*, by C–H scission", "reacting_bonds": {"where_the_path's_search_began": "at a C bonded to two C, one H and one Hf, with the molecule's H brought to a Cu atom bonded to nine Cu, and its C to a Cu atom bonded to nine Cu", "bonds_to_break": ["C66–H71"], "pairs_that_the_search_drew_together": ["H71–Cu60", "C66–Cu59"]}, "outcome": "One saddle was found on the path. The product has a lower form, which a learned potential found and DFT relaxed, and the way to it wasn't calculated. The reaction energy is that form's.", "values": [{"quantity": "barrier, from the bound molecule to the highest saddle", "eV": {"r²SCAN+rVV10": 1.18, "optB88-vdW": 1.38, "rev-vdW-DF2": 1.3, "RPBE": 1.79}, "agreement": "The slab's 3 methods with dispersion span 0.20 eV, or 17% of r²SCAN+rVV10's value."}, {"quantity": "energy of the highest saddle, from the reactants apart", "eV": {"r²SCAN+rVV10": 0.25, "optB88-vdW": 0.52, "rev-vdW-DF2": 0.61, "RPBE": 2.23}, "agreement": "The slab's 3 methods with dispersion agree on the sign, and span 0.36 eV, or 144% of r²SCAN+rVV10's value. RPBE, without dispersion, has the same sign as r²SCAN+rVV10."}, {"quantity": "reaction energy with all the products on the surface, from the reactants apart", "eV": {"r²SCAN+rVV10": -0.82, "optB88-vdW": -0.34, "rev-vdW-DF2": -0.26, "RPBE": 1.58}, "agreement": "The slab's 3 methods with dispersion agree on the sign, and span 0.56 eV, or 68% of r²SCAN+rVV10's value. RPBE, without dispersion, has the opposite sign to r²SCAN+rVV10."}], "states": [{"state": "the path's start", "is": "a minimum", "energy_eV": -0.93, "lengths_Å": {"C66–H71": 1.08, "H71–Cu60": 2.53, "C66–Cu59": 4.15}, "bonded_neighbours_Å": {"Cu59": "9 Cu at 2.50 to 2.52", "Cu60": "9 Cu at 2.48 to 2.54", "C66": "H71 1.08, C70 1.41, C67 1.41, Hf65 2.52", "H71": "C66 1.08"}, "bader_charges_e": {"Cu59": -0.03, "Cu60": -0.03, "C66": -0.14, "H71": 0.05, "sum over the atoms from the gas": 0.03}, "work_function_eV": 3.93, "dipole_e_Å": 0.49}, {"state": "the saddle", "is": "a saddle", "energy_eV": 0.25, "lengths_Å": {"C66–H71": 1.7, "H71–Cu60": 1.62, "C66–Cu59": 3.12}, "imaginary_wavenumber_per_cm": 990, "bonded_neighbours_Å": {"Cu59": "9 Cu at 2.49 to 2.54", "Cu60": "H71 1.62, C66 1.99, 9 Cu at 2.51 to 2.59", "C66": "C67 1.42, C70 1.43, Cu60 1.99, Hf65 2.57", "H71": "Cu60 1.62"}, "bader_charges_e": {"Cu59": 0.01, "Cu60": 0.18, "C66": -0.34, "H71": -0.1, "sum over the atoms from the gas": -0.33}, "work_function_eV": 4.16, "dipole_e_Å": 0.38}, {"state": "the path's end", "is": "a minimum", "energy_eV": -0.68, "lengths_Å": {"C66–H71": 3.04, "H71–Cu60": 1.74, "C66–Cu59": 2.24}, "bonded_neighbours_Å": {"Cu59": "C66 2.24, 9 Cu at 2.50 to 2.57", "Cu60": "H71 1.74, C66 2.02, 9 Cu at 2.54 to 2.69", "C66": "C67 1.45, C70 1.46, Cu60 2.02, Cu59 2.24, Cu55 2.28, Hf65 2.48", "H71": "Cu61 1.68, Cu57 1.70, Cu60 1.74"}, "bader_charges_e": {"Cu59": 0.14, "Cu60": 0.25, "C66": -0.5, "H71": -0.3, "sum over the atoms from the gas": -0.74}, "work_function_eV": 4.22, "dipole_e_Å": 0.35, "other_bonds_since_the_reactants": "Cu55–C66, Cu57–H71, Cu60–C66 and Cu61–H71 formed"}, {"state": "the settled product", "bonded_neighbours_Å": {"Cu59": "C66 2.32, 9 Cu at 2.50 to 2.58", "Cu60": "C66 1.99, 9 Cu at 2.51 to 2.59", "C66": "C67 1.45, C70 1.45, Cu60 1.99, Cu59 2.32, Cu55 2.32, Hf65 2.49", "H71": "Cu62 1.73, Cu63 1.73, Cu58 1.74"}, "bader_charges_e": {"Cu59": 0.14, "Cu60": 0.15, "C66": -0.49, "H71": -0.31}, "work_function_eV": 4.07, "dipole_e_Å": 0.43}], "vibrations_at_its_top": {"method": "r²SCAN+rVV10, harmonic, with imaginary wavenumbers written as negative", "moving_atoms": "C12H16Hf", "zero_point_energy_less_the_reactants_eV": -0.23, "wavenumbers_per_cm": [3237, 3230, 3221, 3214, 3206, 3192, 3184, 3166, 3161, 3068, 3057, 3052, 2997, 2981, 2860, 1465, 1463, 1440, 1439, 1434, 1425, 1411, 1391, 1390, 1384, 1369, 1322, 1314, 1281, 1207, 1166, 1149, 1142, 1114, 1083, 1081, 1077, 1057, 1034, 1033, 1030, 922, 912, 908, 873, 860, 859, 857, 855, 825, 821, 819, 813, 803, 643, 628, 623, 620, 608, 599, 521, 513, 475, 462, 427, 324, 291, 289, 281, 269, 251, 246, 209, 202, 175, 169, 158, 150, 126, 109, 59, 47, 41, 21, 17, 11, -993]}, "positions_Å": {"the saddle": "Cu59 7.55 1.45 12.14; Cu60 6.29 3.61 12.25; Hf65 6.01 5.03 16.24; C66 6.48 3.49 14.23; C67 7.67 3.60 15.00; C68 7.46 2.98 16.25; C69 6.13 2.51 16.28; C70 5.51 2.85 15.06; H71 6.30 4.88 13.26; H72 8.59 4.07 14.67; H73 8.19 2.89 17.05; H74 5.66 1.98 17.10; H75 4.48 2.64 14.79; C76 7.04 6.63 17.88; C77 8.06 6.21 16.99; C78 7.75 6.73 15.71; C79 6.54 7.46 15.81; C80 6.10 7.39 17.15; H81 6.98 6.38 18.93; H82 8.92 5.62 17.24; H83 8.34 6.61 14.81; H84 6.04 7.96 15.00; H85 5.19 7.81 17.54; C86 4.93 4.49 18.13; H87 4.13 3.78 17.90; H88 4.48 5.37 18.59; H89 5.56 4.02 18.89; C90 4.13 5.69 15.18; H91 3.57 6.39 15.81; H92 3.46 4.87 14.90; H93 4.35 6.26 14.26", "the settled product": "Cu55 5.02 1.44 12.20; Cu58 8.81 -0.72 12.18; Cu59 7.52 1.44 12.18; Cu60 6.31 3.64 12.25; Cu62 11.32 -0.71 12.18; Cu63 10.08 1.45 12.17; Hf65 6.33 3.79 15.96; C66 6.28 2.46 13.85; C67 7.40 1.96 14.63; C68 6.94 1.30 15.78; C69 5.53 1.34 15.77; C70 5.12 2.04 14.62; H71 10.06 0.01 13.13; H72 8.45 2.13 14.40; H73 7.55 0.85 16.55; H74 4.88 0.94 16.53; H75 4.10 2.31 14.41; C76 7.79 4.75 17.77; C77 8.63 4.05 16.87; C78 8.61 4.74 15.63; C79 7.76 5.86 15.77; C80 7.25 5.86 17.08; H81 7.58 4.47 18.79; H82 9.19 3.16 17.09; H83 9.17 4.48 14.74; H84 7.53 6.58 14.99; H85 6.54 6.57 17.48; C86 5.09 3.46 17.80; H87 4.09 3.12 17.49; H88 4.97 4.40 18.35; H89 5.48 2.72 18.50; C90 4.83 5.21 15.07; H91 4.51 5.97 15.79; H92 3.93 4.73 14.67; H93 5.30 5.78 14.24"}}, {"sort": "a reaction in which its Hf–C bond parts", "equation": "HfCp₂Me₂ → HfC₁₁H₁₃* + CH₃*", "outcome": "DFT joined no sound path from the reactants to the product. Nor did it find a saddle near the proposed top.", "doubts": ["Some of these results are doubtful; see the notes after them."], "values": [{"quantity": "barrier, from the bound molecule to the constrained top", "eV": {"r²SCAN+rVV10": 0.6, "optB88-vdW": 0.82, "rev-vdW-DF2": 0.75, "RPBE": 1.59}, "agreement": "The slab's 3 methods with dispersion span 0.22 eV, or 37% of r²SCAN+rVV10's value."}, {"quantity": "energy of the constrained top, from the reactants apart", "eV": {"r²SCAN+rVV10": -0.33, "optB88-vdW": -0.04, "rev-vdW-DF2": 0.06, "RPBE": 2.03}, "agreement": "The slab's 3 methods with dispersion disagree on the sign, and span 0.39 eV, or 118% of r²SCAN+rVV10's value. RPBE, without dispersion, has the opposite sign to r²SCAN+rVV10."}, {"quantity": "reaction energy with all the products on the surface, from the reactants apart", "eV": {"r²SCAN+rVV10": -0.92, "optB88-vdW": -0.57, "rev-vdW-DF2": -0.47, "RPBE": 1.48}, "agreement": "The slab's 3 methods with dispersion agree on the sign, and span 0.45 eV, or 49% of r²SCAN+rVV10's value. RPBE, without dispersion, has the opposite sign to r²SCAN+rVV10."}], "states": [{"state": "the constrained top", "lengths_Å": {"Hf65–C90": 2.66, "Hf65–Cu61": 4.53, "C90–Cu59": 2.66}, "bonded_neighbours_Å": {"Cu59": "9 Cu at 2.47 to 2.60", "Cu61": "9 Cu at 2.49 to 2.55", "Hf65": "H91 2.20, 12 C at 2.29 to 2.66, Cu54 3.01", "C90": "H92 1.10, H91 1.10, H93 1.11, Cu54 2.06, Hf65 2.66"}, "bader_charges_e": {"Cu59": 0.03, "Cu61": 0.04, "Hf65": 2.11, "C90": -0.42}, "work_function_eV": 3.11, "dipole_e_Å": 0.89}, {"state": "the surface after the step", "is": "a minimum", "energy_eV": -0.92, "lengths_Å": {"Hf65–C90": 5.62, "Hf65–Cu61": 2.87, "C90–Cu59": 2.24}, "bonded_neighbours_Å": {"Cu59": "C90 2.24, 9 Cu at 2.48 to 2.57", "Cu61": "9 Cu at 2.48 to 2.58, Hf65 2.87", "Hf65": "11 C at 2.25 to 2.58, Cu61 2.87", "C90": "H92 1.10, H93 1.10, H91 1.10, Cu58 2.21, Cu54 2.22, Cu59 2.24"}, "bader_charges_e": {"Cu59": 0.11, "Cu61": -0.32, "Hf65": 2.05, "C90": -0.4, "sum over the atoms from the gas": 0.02}, "work_function_eV": 3.28, "dipole_e_Å": 0.81, "other_bonds_since_the_reactants": "Cu54–C90 and Cu58–C90 formed"}], "notes_on_the_results": {"doubts": ["Its top is no saddle, but a structure on the way that stands in for one, so it's rough.", "In the surface after the step the molecule comes within 2.5 Å of its periodic image, so the values are those of a crowded layer."]}}, {"sort": "scission of its Hf–Me bond", "equation": "HfCp₂Me₂ → Hf(C₅H₅)₂Me* + Me*", "outcome": "All the structures that it had calculated, on any proposed path, were then linked to their near neighbours. The top that is given is the highest structure on the lowest such chain from the whole molecule to a product of this sort, perhaps at another site. That product lies at about -1.0 eV in r²SCAN+rVV10, but the products that are given are the first search's. Any doubts or notes on a saddle or a path are the first search's.", "doubts": ["Its top is the highest structure on the lowest way through all that DFT's search calculated, and may be no true saddle.", "Some of these results are doubtful; see the notes after them."], "values": [{"quantity": "barrier, from the bound molecule to the approximate top", "eV": {"r²SCAN+rVV10": 0.57, "optB88-vdW": 0.78, "rev-vdW-DF2": 0.71, "RPBE": 1.52}, "agreement": "The slab's 3 methods with dispersion span 0.21 eV, or 37% of r²SCAN+rVV10's value."}, {"quantity": "energy of the approximate top, from the reactants apart", "eV": {"r²SCAN+rVV10": -0.36, "optB88-vdW": -0.09, "rev-vdW-DF2": 0.02, "RPBE": 1.96}, "agreement": "The slab's 3 methods with dispersion lie on both sides of zero, and span 0.38 eV, or 106% of r²SCAN+rVV10's value. RPBE, without dispersion, has the opposite sign to r²SCAN+rVV10."}, {"quantity": "reaction energy with all the products on the surface, from the reactants apart", "eV": {"r²SCAN+rVV10": -0.95, "optB88-vdW": -0.58, "rev-vdW-DF2": -0.49, "RPBE": 1.49}, "agreement": "The slab's 3 methods with dispersion agree on the sign, and span 0.46 eV, or 48% of r²SCAN+rVV10's value. RPBE, without dispersion, has the opposite sign to r²SCAN+rVV10."}], "notes": ["Where two minima follow each other on the path, the saddle between them wasn't located. They can differ in conformation or in bonding.", "In the potential, 2 of the 12 paths that were found reached the product with no saddle."], "states": [{"state": "the approximate top", "lengths_Å": {"Hf65–C90": 2.52, "Hf65–Cu50": 5.09, "C90–Cu54": 3.93}, "bonded_neighbours_Å": {"Cu50": "9 Cu at 2.48 to 2.55", "Cu54": "9 Cu at 2.50 to 2.53", "Hf65": "H91 2.23, 12 C at 2.29 to 2.57, Cu60 3.07", "C90": "H92 1.10, H93 1.11, H91 1.11, Cu60 2.10, Hf65 2.52"}, "bader_charges_e": {"Cu50": -0.01, "Cu54": -0.05, "Hf65": 2.13, "C90": -0.47}, "work_function_eV": 3.11, "dipole_e_Å": 0.89}, {"state": "the path's end", "is": "a minimum", "energy_eV": -0.95, "lengths_Å": {"Hf65–C90": 4.57, "Hf65–Cu50": 4.21, "C90–Cu54": 2.2}, "bonded_neighbours_Å": {"Cu50": "C90 2.24, 9 Cu at 2.50 to 2.57", "Cu54": "C90 2.20, 9 Cu at 2.49 to 2.56", "Hf65": "11 C at 2.25 to 2.57, Cu62 2.90", "C90": "H91 1.10, H93 1.10, H92 1.10, Cu54 2.20, Cu55 2.21, Cu50 2.24"}, "bader_charges_e": {"Cu50": 0.12, "Cu54": 0.13, "Hf65": 2.04, "C90": -0.41, "sum over the atoms from the gas": 0.03}, "work_function_eV": 3.27, "dipole_e_Å": 0.81, "other_bonds_since_the_reactants": "Cu50–C90, Cu55–C90 and Cu62–Hf65 formed"}], "notes_on_the_results": {"doubts": ["Its top has no imaginary vibration among the atoms that were moved, so it's very flat, or needs more of the face to move."]}}, {"sort": "scission of its Hf–C₅H₅ bond", "equation": "HfCp₂Me₂ → Hf(C₅H₅)Me₂* + C₅H₅*", "reacting_bonds": {"where_the_path's_search_began": "with only the ligand brought to a Cu atom bonded to nine Cu", "bonds_to_break": ["Hf65–C66", "Hf65–C67", "Hf65–C68", "Hf65–C69", "Hf65–C70"], "pairs_that_the_search_drew_together": ["C68–Cu52"]}, "outcome": "One saddle was found on the path.", "doubts": ["Some of these results are doubtful; see the notes after them."], "values": [{"quantity": "barrier, from the bound molecule to the highest saddle", "eV": {"r²SCAN+rVV10": 1.16, "optB88-vdW": 1.41, "rev-vdW-DF2": 1.35, "RPBE": 2.28}, "agreement": "The slab's 3 methods with dispersion span 0.25 eV, or 22% of r²SCAN+rVV10's value."}, {"quantity": "energy of the highest saddle, from the reactants apart", "eV": {"r²SCAN+rVV10": 0.23, "optB88-vdW": 0.55, "rev-vdW-DF2": 0.66, "RPBE": 2.72}, "agreement": "The slab's 3 methods with dispersion agree on the sign, and span 0.43 eV, or 187% of r²SCAN+rVV10's value. RPBE, without dispersion, has the same sign as r²SCAN+rVV10."}, {"quantity": "reaction energy with all the products on the surface, from the reactants apart", "eV": {"r²SCAN+rVV10": -0.96, "optB88-vdW": -0.53, "rev-vdW-DF2": -0.42, "RPBE": 1.91}, "agreement": "The slab's 3 methods with dispersion agree on the sign, and span 0.54 eV, or 56% of r²SCAN+rVV10's value. RPBE, without dispersion, has the opposite sign to r²SCAN+rVV10."}], "states": [{"state": "the saddle", "is": "a saddle", "energy_eV": 0.23, "lengths_Å": {"Hf65–C66": 4.35, "Hf65–C67": 4.62, "Hf65–C68": 3.7, "Hf65–C69": 2.51, "Hf65–C70": 3.14, "C68–Cu52": 2.62}, "imaginary_wavenumber_per_cm": 23, "bonded_neighbours_Å": {"Cu52": "9 Cu at 2.49 to 2.60", "Hf65": "8 C at 2.21 to 2.52, H74 2.21, Cu50 3.21", "C66": "H71 1.08, C70 1.42, C67 1.43, Cu53 2.24", "C67": "H72 1.08, C68 1.40, C66 1.43", "C68": "H73 1.08, C67 1.40, C69 1.43", "C69": "H74 1.12, C68 1.43, C70 1.45, Cu49 2.29, Hf65 2.51", "C70": "H75 1.09, C66 1.42, C69 1.45, Cu53 2.38"}, "bader_charges_e": {"Cu52": 0.07, "Hf65": 2.16, "C66": -0.11, "C67": -0.08, "C68": -0.09, "C69": -0.33, "C70": -0.16, "sum over the atoms from the gas": -0.01}, "work_function_eV": 3.7, "dipole_e_Å": 0.61, "other_bonds_since_the_reactants": "Cu49–C69, Cu50–Hf65, Cu53–C66, Cu53–C70 and Hf65–H74 formed"}, {"state": "the path's end", "is": "a minimum", "energy_eV": -0.96, "lengths_Å": {"Hf65–C66": 4.28, "Hf65–C67": 5.34, "Hf65–C68": 5.33, "Hf65–C69": 4.26, "Hf65–C70": 5.11, "C68–Cu52": 2.33}, "bonded_neighbours_Å": {"Cu52": "C68 2.33, C67 2.34, 9 Cu at 2.51 to 2.61", "Hf65": "C90 2.22, C86 2.22, C77 2.52, C78 2.52, C80 2.53, C76 2.53, C79 2.53, Cu62 2.69, Cu61 3.15, Cu57 3.17", "C66": "H71 1.08, C70 1.42, C67 1.43, Cu53 2.17", "C67": "H72 1.08, C68 1.42, C66 1.43, Cu52 2.34", "C68": "H73 1.08, C67 1.42, C69 1.43, Cu52 2.33", "C69": "H74 1.08, C70 1.42, C68 1.43, Cu49 2.17", "C70": "H75 1.09, C69 1.42, C66 1.42"}, "bader_charges_e": {"Cu52": 0.12, "Hf65": 2.08, "C66": -0.14, "C67": -0.12, "C68": -0.12, "C69": -0.14, "C70": -0.12, "sum over the atoms from the gas": 0.07}, "work_function_eV": 3.83, "dipole_e_Å": 0.55, "other_bonds_since_the_reactants": "Cu49–C69, Cu52–C67, Cu53–C66, Cu57–Hf65, Cu61–Hf65 and Cu62–Hf65 formed"}], "notes_on_the_results": {"doubts": ["In the saddle the molecule comes within 2.4 Å of its periodic image, so the values are those of a crowded layer."]}}], "rates": {"about": "Rates are by transition-state theory, from each named method's energies on r²SCAN+rVV10's structures, with a value for each temperature. The spread is the range of the methods' logarithms. rev-vdW-DF2 and optB88-vdW are close kin, so their agreement shows little. Gases are ideal, with their translation, rigid rotation, symmetry number and spin. Calculated vibrations are r²SCAN+rVV10's harmonic ones, of the whole molecule and of the surface's light atoms that it engages. A small imaginary one counts as real, and any under 50 cm⁻¹ is raised to that. Estimated vibrations come from a rule of ours, which turns a gas's rigid motions into soft vibrations and is fitted to calculated ones, so their prefactors are only typical ones. On 919 calculated states, most of them outside that fit, it misses the free energy's thermal part by 12% on average (about 13-fold in a rate at 280 °C), and by far more with bulky ligands, so it's shifted to match a like calculated state where there is one. Every site is taken to cover 0.2 nm², to match the calculated one, to ignore its neighbours and to trap each molecule that strikes it while it's empty. Desorption follows from that by detailed balance. “At once” marks a constant over kT/h, about 10¹³ s⁻¹, where this theory fails and no spread is given. A reaction's rate is how fast an unreacted site is converted for good, if that were its only reaction. A product can fall back until its by-product leaves, or until a further step uses it up, which is assumed to take a second. Only the time that a site spends unreacted is counted, so a rate can exceed that step's. An H atom that splits off an arriving molecule on a metal is assumed not to return. The rate includes the wait for a molecule, so it can't exceed the collisions, and methods that all reach that limit may still differ on the barrier. Tunnelling, other conformers and a weakly bound molecule's free gliding are left out, so the spread isn't the whole error. These are single steps on an ideal face, and not rates of growth.", "celsius": [150, 250, 350, 450], "gas_pressure_Pa": 10, "log10_collisions_with_a_site_per_second": [4.1, 4.1, 4.1, 4.0], "the_whole_molecule": {"vibrations": "calculated", "entropy_of_adsorption_J_per_mol_K_at_250_C_and_1_bar": -180, "desorption": {"log10_prefactor_per_second_at_250_C": 17.3, "arrhenius_activation_energy_eV_at_250_C": {"r²SCAN+rVV10": 0.86, "rev-vdW-DF2": 0.62, "optB88-vdW": 0.79}, "log10_rate_constant_per_second": {"r²SCAN+rVV10": [7.1, 9.0, 10.4, 11.3], "rev-vdW-DF2": [9.9, 11.3, 12.3, 12.9], "optB88-vdW": [7.8, 9.7, 10.9, 11.7], "spread": [2.8, 2.3, 1.9, 1.6]}}, "log10_share_of_sites_taken_if_it_did_not_react": {"r²SCAN+rVV10": [-2.9, -4.9, -6.3, -7.2], "rev-vdW-DF2": [-5.7, -7.2, -8.2, -8.9], "optB88-vdW": [-3.7, -5.6, -6.8, -7.7], "spread": [2.8, 2.3, 1.9, 1.7]}}, "reactions": [{"equation": "HfCp₂Me₂ → C₁₂H₁₅Hf* + H*, by C–H scission", "note": "By r²SCAN+rVV10 at 150 °C its H could return within a second, so its rate holds only if that H is carried off.", "vibrations": "calculated", "over_its_transition_state_from_the_bound_molecule": {"log10_prefactor_per_second_at_250_C": 12.9, "arrhenius_activation_energy_eV_at_250_C": {"r²SCAN+rVV10": 1.02, "rev-vdW-DF2": 1.14, "optB88-vdW": 1.22}, "log10_rate_constant_per_second": {"r²SCAN+rVV10": [0.8, 3.1, 4.7, 5.8], "rev-vdW-DF2": [-0.6, 1.9, 3.7, 5.0], "optB88-vdW": [-1.6, 1.2, 3.1, 4.4], "spread": [2.4, 1.9, 1.6, 1.4]}}, "log10_reverse_rate_constant_per_second": {"r²SCAN+rVV10": [0.8, 3.2, 4.8, 6.0], "rev-vdW-DF2": [3.2, 5.2, 6.5, 7.5], "optB88-vdW": [3.4, 5.3, 6.6, 7.6], "spread": [2.6, 2.1, 1.8, 1.6]}, "log10_chance_that_a_colliding_molecule_reacts_before_it_leaves": {"r²SCAN+rVV10": [-6.3, -6.0, -5.7, -5.5], "rev-vdW-DF2": [-10.5, -9.4, -8.6, -7.9], "optB88-vdW": [-9.4, -8.5, -7.8, -7.3], "spread": [4.2, 3.4, 2.9, 2.4]}, "log10_rate_per_site_per_second_if_it_were_the_only_reaction": {"r²SCAN+rVV10": [-2.2, -1.9, -1.6, -1.4], "rev-vdW-DF2": [-6.4, -5.3, -4.5, -3.9], "optB88-vdW": [-5.3, -4.4, -3.8, -3.3], "spread": [4.2, 3.4, 2.9, 2.5]}}, {"equation": "HfCp₂Me₂ → HfC₁₁H₁₃* + CH₃*", "note": "A constrained structure stands in for its transition state, so its rate is rough. By r²SCAN+rVV10 at 150 °C its product mostly falls back, so its rate rests on the assumed further step, and would be higher if that is quicker, as when its parts move apart on the metal or one of them desorbs.", "vibrations": "calculated and estimated", "over_its_transition_state_from_the_bound_molecule": {"log10_prefactor_per_second_at_250_C": 11.5, "log10_rate_constant_per_second": {"r²SCAN+rVV10": [4.4, 5.8, 6.7, 7.4], "rev-vdW-DF2": [2.6, 4.3, 5.5, 6.3], "optB88-vdW": [1.7, 3.6, 4.9, 5.8], "spread": [2.7, 2.2, 1.8, 1.6]}}, "log10_rate_per_site_per_second_if_it_were_the_only_reaction": {"r²SCAN+rVV10": [-3.6, -5.7, -7.0, -8.0], "rev-vdW-DF2": [-9.0, -10.0, -10.7, -11.1], "optB88-vdW": [-7.9, -9.1, -9.9, -10.5], "spread": [5.4, 4.3, 3.7, 3.1]}}, {"equation": "HfCp₂Me₂ → Hf(C₅H₅)₂Me* + Me*", "note": "An approximate top stands in for its transition state, so its rate is rough. By r²SCAN+rVV10 at 150 °C its product mostly falls back, so its rate rests on the assumed further step, and would be higher if that is quicker, as when its parts move apart on the metal or one of them desorbs.", "vibrations": "calculated and estimated", "over_its_transition_state_from_the_bound_molecule": {"log10_prefactor_per_second_at_250_C": 11.5, "log10_rate_constant_per_second": {"r²SCAN+rVV10": [4.7, 6.0, 6.9, 7.6], "rev-vdW-DF2": [3.1, 4.7, 5.8, 6.6], "optB88-vdW": [2.3, 4.1, 5.3, 6.1], "spread": [2.4, 1.9, 1.6, 1.5]}}, "log10_rate_per_site_per_second_if_it_were_the_only_reaction": {"r²SCAN+rVV10": [-3.2, -5.3, -6.8, -7.8], "rev-vdW-DF2": [-8.8, -9.8, -10.5, -11.0], "optB88-vdW": [-7.7, -9.0, -9.8, -10.4], "spread": [5.6, 4.5, 3.7, 3.2]}}, {"equation": "HfCp₂Me₂ → Hf(C₅H₅)Me₂* + C₅H₅*", "note": "By r²SCAN+rVV10 at 250 °C its product mostly falls back, so its rate rests on the assumed further step, and would be higher if that is quicker, as when its parts move apart on the metal or one of them desorbs.", "vibrations": "calculated and estimated", "over_its_transition_state_from_the_bound_molecule": {"log10_prefactor_per_second_at_250_C": 11.5, "log10_rate_constant_per_second": {"r²SCAN+rVV10": [-2.2, 0.4, 2.2, 3.5], "rev-vdW-DF2": [-4.6, -1.5, 0.6, 2.1], "optB88-vdW": [-5.3, -2.1, 0.1, 1.7], "spread": [3.1, 2.5, 2.1, 1.8]}}, "log10_rate_per_site_per_second_if_it_were_the_only_reaction": {"r²SCAN+rVV10": [-5.1, -5.4, -6.7, -7.7], "rev-vdW-DF2": [-10.4, -10.5, -11.1, -11.5], "optB88-vdW": [-9.1, -9.4, -10.2, -10.7], "spread": [5.3, 5.1, 4.4, 3.8]}}]}, "run_times": ["placing of the adsorbate's starts, by geometry alone: 4 s on 4 vCPUs (AMD EPYC).", "relaxations with a learned potential, and not DFT, 2 runs (93 atoms): 1 to 23 s each on one shared H100.", "anneals by molecular dynamics, and relaxations with a learned potential, and not DFT, 6 runs (93 atoms): 21 to 77 s each on one shared H100.", "search for poses with the learned potential PET-MAD-S 1.6.0 and D3 (93 atoms): 857 s on 16 vCPUs (Intel Xeon).", "r²SCAN+rVV10 relaxation, with the learned potential PET-MAD choosing the steps, 14 runs (64 to 93 atoms): 88 to 1,607 s each on 16 vCPUs (AMD EPYC, Intel Xeon).", "r²SCAN+rVV10 single point, with a search for lower electronic states, 21 runs (64 to 93 atoms): 512 to 3,569 s each on 16 vCPUs (AMD EPYC, Intel Xeon).", "r²SCAN+rVV10 relaxation of a molecule in the DFT code, with the learned potential PET-MAD choosing the steps (29 atoms): 40 s on 16 vCPUs (AMD EPYC).", "r²SCAN+rVV10 single point of a molecule in the DFT code, with a search for lower electronic states (29 atoms): 32 s on 16 vCPUs (AMD EPYC).", "search for the step's paths with the learned potential PET-MAD and D3(BJ), 3 runs (93 atoms): 1,485 to 2,864 s each on 16 vCPUs (AMD EPYC, Intel Xeon).", "r²SCAN+rVV10 search for saddles and their ends in the DFT code, with the learned potential PET-MAD choosing the steps, 4 runs (93 atoms): 7,419 to 41,887 s each on 16 vCPUs (AMD EPYC).", "rev-vdW-DF2 single point of a molecule in the DFT code, with a search for lower electronic states (29 atoms): 27 s on 16 vCPUs (AMD EPYC).", "optB88-vdW single point of a molecule in the DFT code, with a search for lower electronic states (29 atoms): 31 s on 16 vCPUs (AMD EPYC).", "RPBE single point of a molecule in the DFT code, with a search for lower electronic states (29 atoms): 18 s on 16 vCPUs (AMD EPYC).", "rev-vdW-DF2 single point, with a search for lower electronic states (64 atoms): 217 s on 16 vCPUs (AMD EPYC).", "optB88-vdW single point, with a search for lower electronic states (64 atoms): 224 s on 16 vCPUs (AMD EPYC).", "RPBE single point, with a search for lower electronic states, 3 runs (64 to 93 atoms): 202 to 747 s each on 16 vCPUs (AMD EPYC).", "a run of the DFT code that needed more memory, 28 runs (93 atoms): 420 to 2,578 s each on 16 vCPUs (AMD EPYC, Intel Xeon).", "rev-vdW-DF2 single points on 3 structures in the DFT code, with a search for lower electronic states, 3 runs (93 atoms): 1,143 to 1,476 s each on 32 vCPUs (AMD EPYC).", "optB88-vdW single points on 3 structures in the DFT code, with a search for lower electronic states, 3 runs (93 atoms): 1,074 to 1,123 s each on 32 vCPUs (AMD EPYC, Intel Xeon).", "RPBE single points on 3 structures in the DFT code, with a search for lower electronic states (93 atoms): 2,209 s on 16 vCPUs (AMD EPYC).", "RPBE single points on 3 structures in the DFT code, with a search for lower electronic states, 2 runs (93 atoms): 952 to 1,337 s each on 32 vCPUs (AMD EPYC).", "r²SCAN+rVV10 single point, with a search for lower electronic states (93 atoms): 719 s on 32 vCPUs (Intel Xeon).", "rev-vdW-DF2 single point, with a search for lower electronic states, 7 runs (93 atoms): 299 to 746 s each on 32 vCPUs (AMD EPYC, Intel Xeon).", "optB88-vdW single point, with a search for lower electronic states, 7 runs (93 atoms): 310 to 898 s each on 32 vCPUs (AMD EPYC, Intel Xeon).", "RPBE single point, with a search for lower electronic states, 5 runs (93 atoms): 201 to 579 s each on 32 vCPUs (AMD EPYC, Intel Xeon).", "search for the lowest product with the learned potential PET-MAD and D3(BJ) (93 atoms): 361 s on 16 vCPUs (Intel Xeon).", "r²SCAN+rVV10 search near a path's top in the DFT code, with the learned potential PET-MAD choosing the steps, 2 runs (93 atoms): 801 to 804 s each on 16 vCPUs (AMD EPYC, Intel Xeon).", "r²SCAN+rVV10 search for saddles and their ends in the DFT code, with the learned potential PET-MAD choosing the steps (93 atoms): 7,462 s on 32 vCPUs (AMD EPYC).", "r²SCAN+rVV10 force constants by finite differences in the DFT code, 19 runs (29 to 93 atoms): 1,632 to 14,106 s each on 16 vCPUs (AMD EPYC, Intel Xeon)."]}